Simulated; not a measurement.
{"formula": "Bi2O2(SO3)", "space_group": "P1", "property": "Pockels effect", "method": {"name": "r²SCAN perturbation theory for χ⁽²⁾, the Raman tensors, the Born charges and the vibrations at Γ, in a clamped cell at 0 K and at low optical frequency", "program": "The DFT code, with our own scripts for combining those by Veithen, Gonze and Ghosez's formula", "known_error": "In our tests on ten bulk crystals with gaps over 1.5 eV in r²SCAN, a main entry was typically 16% from the measured one and 0.6 to 1.3 times it, but three or four times off against films of AlN and GaN, and other entries were rougher."}, "notes": ["r is in Voigt's notation, with x along a and y in the plane of a and b. Symmetry gives the entries that aren't listed, and all change sign in the inverted crystal.", "Each largest value is over all polarisations of the light and directions of the field. The field's sense, which isn't given, is the one that makes r positive, and its parts' signs follow that.", "A field E changes the refractive index n by −n³rE/2.", "The electrons' and the ions' parts are given for the six largest entries only.", "Where a cation has a lone pair, as Pb, Bi and Sn can, r²SCAN can greatly overstate the polar distortion, as it did in PbTiO₃ and Sn₂P₂S₆.", "The tests that give the known error had no compound of Bi.", "The values leave out spin–orbit coupling.", "The remaining notes are on the crystal's structure and ground state.", "With spin–orbit coupling a gap in r²SCAN is usually too narrow, so it needn't be nearer the real one than the gap without."], "values": {"largest_r_pm_per_V": 16.0, "largest_n3r_pm_per_V": 191, "largest_n3r_over_the_permittivity_along_the_field_pm_per_V": 6.9, "of_the_largest_r": {"light_polarised": "at θ = 59° from z and φ = 140° from x", "field": "at θ = 74° from z and φ = 157° from x", "electrons_part_pm_per_V": 1.07, "ions_part_pm_per_V": 15.0, "clamped_permittivity_along_the_field": 46.4, "vibrations_that_give_most": [{"frequency_cm-1": 190, "part_pm_per_V": 6.55, "kinetic_energy": "85% on O and 11% on Bi"}, {"frequency_cm-1": 64, "part_pm_per_V": 3.35, "kinetic_energy": "70% on Bi and 23% on O"}, {"frequency_cm-1": 106, "part_pm_per_V": 2.36, "kinetic_energy": "61% on O, 19% on Bi and 19% on S"}]}, "of_the_largest_n3r_over_the_permittivity": {"light_polarised": "at θ = 84° from z and φ = −74° from x", "field": "at θ = 85° from z and φ = −74° from x", "refractive_index": 2.281, "r_pm_per_V": 13.5, "electrons_part_pm_per_V": 1.21, "ions_part_pm_per_V": 12.3, "clamped_permittivity_along_the_field": 23.2, "vibrations_that_give_most": [{"frequency_cm-1": 190, "part_pm_per_V": 3.25, "kinetic_energy": "85% on O and 11% on Bi"}, {"frequency_cm-1": 201, "part_pm_per_V": 2.07, "kinetic_energy": "87% on O"}]}, "r_pm_per_V": {"r22": 11.1, "r31": -9.4, "r21": -6.89, "r11": -6.72, "r51": 5.46, "r61": 3.88, "r13": 3.29, "r53": -2.46, "r12": 2.34, "r62": -2.24, "r32": 1.98, "r33": -1.56, "r42": -1.45, "r63": -1.29, "r43": 1.0, "r23": 0.55, "r41": -0.45, "r52": -0.36}, "electrons_parts_pm_per_V": {"r22": 1.03, "r31": -0.16, "r21": -0.35, "r11": -1.28, "r51": 0.39, "r61": 0.04}, "ions_parts_pm_per_V": {"r22": 10.1, "r31": -9.24, "r21": -6.53, "r11": -5.44, "r51": 5.07, "r61": 3.84}, "refractive_indices_for_light_polarised": {"at θ = 29° from z and φ = 25° from x": 2.163, "at θ = 88° from z and φ = 119° from x": 2.277, "at θ = 61° from z and φ = −150° from x": 2.332}}, "structure": {"cell": {"a": 4.154, "b": 4.244, "c": 6.966, "alpha": 105.49, "beta": 99.94, "gamma": 91.96}, "sites": [["Bi", "1a", 0, 0, 0], ["Bi", "1a", 0.4468, 0.3031, 0.6461], ["S", "1a", 0.7728, 0.5713, 0.3531], ["O", "1a", 0.1379, 0.5208, 0.3791], ["O", "1a", 0.5254, 0.8237, 0.8094], ["O", "1a", 0.644, 0.3762, 0.128], ["O", "1a", 0.7464, 0.9236, 0.355], ["O", "1a", 1.0029, 0.3303, 0.8113]], "relaxed_in": "r²SCAN", "starting_structure": "a calculated one from the Alexandria database"}, "ground_state": {"method": "r²SCAN", "program": "dft", "energy_above_hull_meV_per_atom": 102, "magnetic_order": "none"}, "notes_on_the_results": {"notes": ["The electrons' response keeps r²SCAN's own gap, which is about 2.6 eV on its k-mesh, though a mesh can miss the band edges. The cell is clamped, as above its acoustic resonances, so the part that a piezoelectric strain adds is left out.", "The product n³r is largest for about the same light and field as r.", "The remaining notes are on the crystal's structure and ground state.", "Without spin–orbit coupling, a wide gap in r²SCAN of an oxide of Bi is typically within about 10% of the measured edge of absorption."]}, "run_times": {"this_property": ["r²SCAN DFPT Raman tensors and χ⁽²⁾ with their ground state (8 atoms, 48 k-points, 144-point k-mesh for the density and further k-points of its own for the field's response): 1.9 min on 16 vCPUs (AMD EPYC).", "r²SCAN DFPT Γ-point phonons, permittivity and Born charges with their ground state (8 atoms, 90 k-points, further k-points of its own for the field's response): 36 s on 16 vCPUs (AMD EPYC).", "r²SCAN DFPT Γ-point phonons with their ground state (8 atoms, 336 k-points): 54 s on 16 vCPUs (AMD EPYC).", "Together these used 55 vCPU-minutes."]}}